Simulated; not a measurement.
{"formula": "Cs2SrP2O7", "space_group": "C2/c", "property": "lattice thermal conductivity", "of": {"temperature_K": 300}, "method": {"name": "harmonic phonons by finite displacements in r²SCAN", "program": "Our DFT code for the forces and phonopy 4.13 for the interpolation, with our own scripts for the force constants and sums", "known_error": "In our tests of r²SCAN, 11 of 136 crystals with a measured structure had an imaginary mode, and in 7 crystals whose lowest mode was at 20i to 73i cm⁻¹, VASP's lay within 9 cm⁻¹ of it."}, "notes": ["Wavevectors q are in the reciprocal axes of the conventional cell.", "The remaining notes are on the crystal's structure and ground state.", "The gap in r²SCAN is typically 20 to 30% too narrow, by our tests."], "caution": "Some of these results are doubtful; see the notes after them.", "structure": {"cell": {"a": 10.58, "b": 6.079, "c": 13.522, "beta": 106.37}, "sites": [["Cs", "8f", 0.144, 0.2737, 0.6666], ["Sr", "4c", 0.25, 0.25, 0], ["P", "8f", 0.0351, 0.232, 0.3676], ["O", "4e", 0, 0.3278, 0.25], ["O", "8f", 0.0975, 0.2096, 0.1099], ["O", "8f", 0.1059, 0.0132, 0.3699], ["O", "8f", 0.1208, 0.4145, 0.4281]], "relaxed_in": "r²SCAN", "starting_structure": "a measured one from the Crystallography Open Database"}, "values": {"conductivity_W_per_m_K": null}, "ground_state": {"method": "r²SCAN", "program": "our DFT code", "energy_above_hull_meV_per_atom": 0, "magnetic_order": "none"}, "notes_on_the_results": {"notes": ["No conductivity was calculated, since the Boltzmann equation needs every phonon to be real.", "There are imaginary modes at 1 of the 6 wavevectors that were calculated. The lowest calculated mode is 21i cm⁻¹ at the zone-boundary point q = (1, 0, 0). It has 55% of its kinetic energy on O, 28% on Cs and 14% on Sr. O moves furthest. So the crystal would probably distort at 0 K, unless zero-point motion prevents it. Heat can make such a structure stable, which harmonic phonons can't show."]}, "run_times": {"this_property": ["Our DFT code, r²SCAN single point (24 atoms, 32 k-points): 25 s on 4 vCPUs (AMD EPYC).", "Our DFT code, r²SCAN single point, 172 runs: from 9 s (24 atoms, 32 k-points) to 31 s (48 atoms, 16 k-points) on 16 vCPUs (AMD EPYC), summing to 49 min.", "Our DFT code, r²SCAN DFPT permittivity and Born charges with their ground state (24 atoms, 30 k-points, further k-points of its own for the field's response): 21 s on 16 vCPUs (AMD EPYC).", "phonopy, phonon spectrum and thermal properties from given force constants (24 atoms): 10 s on 4 vCPUs (AMD EPYC).", "phonopy, phonon density of states from given force constants (24 atoms): 4 s on 4 vCPUs (AMD EPYC).", "Together these used 13 vCPU-hours."]}}